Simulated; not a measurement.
{"step": "Rh(acac)3* → Rh(acac)2* + acac*", "covered_by": "O*, 10 in the cell, or 5.6 a nm²", "abbreviations": {"acac": "acetylacetonate, C5H7O2"}, "face": "Rh(211)", "about": "Part of a network of reactions for the thermal atomic layer deposition of Rh on itself. The slab was cut from the crystal at rev-vdW-DF2's lattice (a = 3.811 Å), and is 8.4 Å thick, with its lowest 50% of atoms held. It has (111) terraces three atoms wide, between (100) steps. In rev-vdW-DF2's tests of this slab with Cl, CO and an adatom, a finer k-mesh than the energies' moved an energy of adsorption by up to 0.02 eV (1.3%), a wider cell (where the site was the same) by 0.006 eV (0.4%), and more held layers by 0.03 eV (1.7%), where the percentages are of those energies' mean size. The clean slab has no moment in rev-vdW-DF2, but r²SCAN+rVV10 has a magnetic state that is 2 meV an atom lower, which isn't used.", "method": "Plane-wave PAW DFT in our DFT code. rev-vdW-DF2 made the structures and vibrations, from starts that learned potentials proposed, and r²SCAN+rVV10, optB88-vdW and RPBE are single points on those structures. optB88-vdW is close kin to rev-vdW-DF2, so their agreement shows little. RPBE has no dispersion, so it binds large fragments too weakly, to the slab and to each other. A star marks what is adsorbed. Energies are electronic, with no zero-point energy unless they say so. PET-MAD ran with D3 dispersion. The slab is Rh120, with its lowest 60 atoms held, in a cell of 1.78 nm² by 30 Å, with a dipole correction. Its k-mesh is 2×2 shifted for structures and 2×2 shifted for energies, which are extrapolated from a Gaussian smearing of 0.2 eV. Each energy had a search for lower electronic states. rev-vdW-DF2's also tested for a magnet, and the other methods have spin only where it found one. In a bond or a structure the slab's atoms are marked (s) and the layer's (l), and z is from the slab's highest atom under the layer alone. Atoms count as bonded within 1.22 times the sum of their covalent radii plus 0.1 Å, and hollows of different stacking aren't told apart. Wavenumbers are with the slab held still, so by the reduced mass the stretch of a bond to one of its atoms is too low, by up to about half where that atom is much the lighter. The layer is held still too, so the stretch of a heavy atom's bond to one of its light atoms can be several times too low. The layer's copies are spectators, and whatever the equation names is added to them. Every structure has that same count, which stay whole on the slab but are arranged anew, and its energy is taken against the layer alone, as its own search arranged it, which needn't be the lowest way. What is added can squeeze the spectators into the rest of a small cell, which can cost more than on a wide face at this coverage. Only a metal atom that is added, bare or in a complex, may bond to spectators, and not if one of its ligands is their like. Any other bond to one counts as another species, and so as another step. Whether such a layer would form, or last at a process's temperature, isn't tested here. Each reactant and product is at its lowest found, in a cell of its own with the whole layer. But Rh(acac)3* was sought by landing the free molecule, so a lower form may lie behind a barrier. A path may pass through such a form, and the values still count from the given one.", "the_layer_alone_in_rev-vdW-DF2": {"copies_by_their_bonds": {"O to 3 Rh": 10}}, "search": "The learned potential PET-MAD began 64 scans, tried tops in 192 further arrangements of the spectators, and refined the lowest. DFT tried 2 of its lowest paths, and a lower one may exist. Moves between sites, of the spectators too, are taken to be faster than the step.", "known_errors": ["Against 15 barriers of small molecules on Ru, Rh, Ir and NiAl, derived from measurements (three are those of functionals that match molecular beams, one of them RPBE), the mean absolute error was 0.41 eV (46% of the mean size) in rev-vdW-DF2, 0.50 (55%) in r²SCAN+rVV10, 0.35 (39%) in optB88-vdW and 0.16 (18%) in RPBE. On average rev-vdW-DF2 put the 7 from the gas 0.56 eV (77%) too low, the 5 splittings on the surface 0.29 eV (31%) too low and the 3 recombinations 0.28 eV (22%) too high. In rev-vdW-DF2, 29 differences between them of over 0.2 eV (0.87 on average) were 58% off, and 86% had the right sign. So rev-vdW-DF2 missed our pass mark (0.2 eV and 25%, with differences under 50% off and 85% right in sign). RPBE met it. Trends between faces are barely tested. No measured case had a halogen, a precursor or a large ligand, or was on Mo or a silicide.", "In all 26 whole reactions that were checked against tabulated enthalpies (of metal halides, carbonyls and RuO₄), all four methods put the way from the gaseous precursor to the film too far uphill, by a mean 1.6 to 1.9 eV a molecule (47% to 57% of the mean size). Their spread doesn't show this error, and how it's shared among the steps is unknown.", "That check is of clean faces. Among spectators only two values were checked, water's binding among O on Ru and CO's barrier to burning among O on Rh (with 0.44 of a layer, against the measured 0.5), and the mean absolute error was 0.18 eV (20% of the mean size) in rev-vdW-DF2, 0.33 (37%) in r²SCAN+rVV10, 0.18 (21%) in optB88-vdW and 0.27 (30%) in RPBE. These are too few for a pass.", "A lower arrangement may exist. A fragment that is no step's reactant has seldom had such a start.", "Of 161 random states and tops on covered faces, a search twice as long from another seed found one lower by over 0.1 eV for 29 (18%), by 1.12 eV at most, and only a higher one for 25. It found one for 1 of the 2 that had none.", "In 14 random cases with no spin in the narrower cells, VASP's r²SCAN+rVV10 gave the saddles' heights over their two ends within 0.008 eV of this program's on average (1.0% of their mean size), and 0.04 eV at worst."], "outcome": "The top is a saddle that was converged on DFT's forces, with a negative curvature along its mode. DFT relaxations from its two sides gave the structures before and after it. Those could stop at 0.05 eV/Å, so either may be a shelf and no true minimum. It's the highest point of a path of several stages, not all of which DFT followed.", "top_above_the_reactants_eV": {"covered": {"rev-vdW-DF2": 1.15, "r²SCAN+rVV10": 1.11, "optB88-vdW": 1.05, "RPBE": 1.52, "range": "0.47 eV, 39% of their mean size (0.10 eV without RPBE)"}, "clean": {"rev-vdW-DF2": 1.03, "r²SCAN+rVV10": 0.88, "optB88-vdW": 1.08, "RPBE": 2.02}}, "top_above_the_free_molecule_eV": {"covered": {"rev-vdW-DF2": -0.32, "r²SCAN+rVV10": -0.83, "optB88-vdW": -0.78, "RPBE": 2.41, "range": "3.24 eV, 299% of their mean size (0.51 eV without RPBE)", "signs": "differ, but only by RPBE's"}, "clean": {"rev-vdW-DF2": -1.8, "r²SCAN+rVV10": -2.61, "optB88-vdW": -1.9, "RPBE": 2.05}}, "rise_of_the_top_from_the_clean_face_eV": {"rev-vdW-DF2": 1.48, "r²SCAN+rVV10": 1.78, "optB88-vdW": 1.12, "RPBE": 0.36, "range": "1.42 eV, 120% of their mean size (0.66 eV without RPBE)", "signs": "agree"}, "rates": {"about": "By transition-state theory, at kT/h over the highest in free energy of the top and the two sides, with no tunnelling, diffusion or count of equivalent paths. Where two fragments meet, a constant is per site, and is to be multiplied by both coverages. The adsorbate's atoms vibrate harmonically on a rigid slab, with imaginary modes and those under 50 cm⁻¹ raised to that, which understates the entropy of what is loosely bound. They leave out the layer's own vibrations and the entropy of its arrangements. The products apart have no energy here, so no rise to them is counted.", "°C": [200, 300, 400], "forward": {"rev-vdW-DF2_zero_point_change_to_the_top_eV": -0.08, "rev-vdW-DF2_prefactor_over_the_top_at_300_°C_per_s": "5.6e+13", "log10_rate_constant_per_s": {"rev-vdW-DF2": [2.3, 4.4, 5.8], "r²SCAN+rVV10": [2.6, 4.6, 6.1], "optB88-vdW": [3.3, 5.2, 6.6], "RPBE": [-1.7, 1.1, 3.0], "range": [5.0, 4.1, 3.6], "range_without_RPBE": [1.0, 0.8, 0.8]}}, "from_the_gas": {"about": "Of an ideal gas that is trapped at every collision, and then either leaves or takes this step, on 15 sites a nm². It assumes a free way to where the path begins, which may be a ready hole in the layer, so the real chance may be orders of magnitude lower.", "collisions_per_site_and_s_at_10_Pa": [4000.0, 3700.0, 3400.0], "log10_chance_per_collision_if_the_way_in_is_free": {"rev-vdW-DF2": [-3.0, -3.5, -3.9], "r²SCAN+rVV10": [0.0, 0.0, -0.3], "optB88-vdW": [0.0, -0.1, -0.5], "RPBE": [-32.1, -27.5, -24.3], "range": [32.1, 27.5, 24.0], "range_without_RPBE": [3.0, 3.5, 3.6]}}}, "in_rev-vdW-DF2": {"apart": {"Rh(acac)3*": "C to 1 Rh"}, "along_the_path": {"before": {"eV_against_the_top_on_the_structures_mesh": -0.32, "parting_Rh1–O21_Å": 2.08, "bonded": "Rh to 1 Rh; C to 1 Rh; O to 1 Rh"}, "top": {"eV_against_the_top_on_the_structures_mesh": 0.0, "parting_Rh1–O21_Å": 2.76, "bonded": "Rh to 2 Rh; C to 1 Rh; O to 1 Rh"}, "after": {"eV_against_the_top_on_the_structures_mesh": -0.29, "parting_Rh1–O21_Å": 4.22, "bonded": "Rh to 2 Rh; C to 1 Rh; O to 1 Rh"}}, "at_the_top": {"bonds_to_the_slab_Å": {"Rh1–Rh(s)": [2.77, 2.93], "C22–Rh(s)": [2.16], "O29–Rh(s)": [2.25]}, "own_bonds_Å": {"C2–C6": 1.51, "Rh1–O7": 1.97, "C6–O7": 1.29, "C6–C8": 1.4, "C8–C10": 1.41, "C10–C11": 1.5, "Rh1–O15": 2.0, "C10–O15": 1.28, "C16–C20": 1.51, "C20–O21": 1.23, "C20–C22": 1.49, "C22–C24": 1.47, "C24–C25": 1.5, "C24–O29": 1.25, "C30–C34": 1.51, "Rh1–O35": 2.04, "C34–O35": 1.28, "C34–C36": 1.4, "C36–C38": 1.41, "C38–C39": 1.5, "Rh1–O43": 2.0, "C38–O43": 1.28}, "bader_charge_e": 0.13, "bader_charges_e": {"Rh1": 1.12, "C2": 0.02, "C6": 0.71, "O7": -0.97, "C8": -0.04, "C10": 0.75, "C11": 0.01, "O15": -1.05, "C16": -0.0, "C20": 0.94, "O21": -1.11, "C22": -0.15, "C24": 0.87, "C25": -0.0, "O29": -1.07, "C30": 0.02, "C34": 0.74, "O35": -1.01, "C36": -0.05, "C38": 0.76, "C39": 0.01, "O43": -1.03}, "work_function_eV": {"the_layer_alone": 5.63, "with_it": 4.37}, "wavenumbers_cm-1": "67i 17 27 34 40 53 59 64 68 72 83 87 90 96 98 104 108 113 128 141 162 167 170 179 192 196 213 222 237 252 258 262 271 276 303 322 365 417 423 444 449 460 491 530 540 553 605 616 631 645 646 651 677 699 766 770 809 875 909 921 925 932 937 957 975 994 999 1000 1002 1006 1008 1011 1015 1015 1019 1121 1178 1182 1185 1249 1256 1304 1328 1330 1332 1336 1341 1344 1386 1396 1397 1400 1401 1403 1410 1415 1418 1419 1425 1426 1433 1450 1498 1503 1520 1537 1542 1595 2928 2928 2939 2945 2950 2956 2981 2990 3004 3005 3009 3012 3014 3015 3046 3046 3051 3053 3064 3098 3110", "to_the_nearest_spectators_Å": ["H27–O(l) 2.44", "H42–O(l) 2.56", "C20–O(l) 2.58"], "structure_Å": "Rh1 0.00 0.00 2.61; C2 -2.21 3.44 3.64; H3 -1.33 3.92 4.06; H4 -2.51 3.98 2.72; H5 -3.05 3.49 4.35; C6 -1.91 2.01 3.27; O7 -0.65 1.77 3.17; C8 -2.96 1.11 3.08; H9 -3.96 1.49 3.27; C10 -2.87 -0.23 2.65; C11 -4.09 -1.09 2.66; H12 -5.00 -0.51 2.45; H13 -3.98 -1.90 1.92; H14 -4.20 -1.55 3.65; O15 -1.79 -0.82 2.29; C16 0.13 -4.97 3.15; H17 -0.20 -4.90 4.20; H18 -0.78 -4.98 2.52; H19 0.67 -5.91 2.98; C20 0.94 -3.75 2.79; O21 0.57 -2.64 3.20; C22 2.15 -3.95 1.95; H23 2.65 -4.90 2.17; C24 3.07 -2.79 1.99; C25 4.39 -2.97 2.68; H26 4.94 -3.81 2.22; H27 4.99 -2.06 2.62; H28 4.20 -3.24 3.73; O29 2.75 -1.66 1.57; C30 0.38 -1.00 6.76; H31 0.08 -2.05 6.67; H32 -0.50 -0.45 7.15; H33 1.21 -0.91 7.47; C34 0.74 -0.47 5.40; O35 -0.24 -0.50 4.57; C36 2.04 -0.03 5.15; H37 2.75 -0.09 5.98; C38 2.52 0.55 3.96; C39 3.93 1.07 3.87; H40 4.51 0.84 4.77; H41 3.91 2.16 3.71; H42 4.42 0.63 2.98; O43 1.85 0.71 2.88; Rh(s) 1.06 -1.20 0.16; Rh(s) 0.09 1.24 0.13; Rh(s) 1.37 -4.09 -0.06; O(l) 6.50 -1.94 0.71; O(l) 5.81 0.84 0.84; O(l) 0.00 -2.80 0.58"}}, "notes": ["On the clean face, the reactants are still whole on both sides of the saddle, so it only changes how they're bound.", "The two faces' tops are bound in unlike ways, so their difference includes a change of path.", "In RPBE the reactant lies above the free molecule at this structure, so barriers and rates from that state mean little there."], "doubts": ["The barrier to getting through the layer from the gas has no estimate here, and may be what limits this step."], "run_times": ["a search for a fragment's layers with the learned potential PET-MAD (160 atoms): 5,590 s on 16 vCPUs (Intel Xeon).", "anneals by molecular dynamics, and relaxations with a learned potential, and not DFT (130 atoms): 33 s on one shared H100.", "relaxations with a learned potential, and not DFT (130 atoms): 1 s on one shared H100.", "rev-vdW-DF2 relaxation of a slab in our DFT code, 4 runs (130 atoms): 107 to 210 s each on 16 vCPUs (AMD EPYC, Intel Xeon).", "rev-vdW-DF2 single point on a slab in our DFT code, with a search for lower electronic states, 4 runs (130 to 173 atoms): 101 to 1,984 s each on 16 vCPUs (AMD EPYC, Intel Xeon).", "a search for a fragment's poses with the learned potential PET-MAD (163 atoms): 2,488 s on 16 vCPUs (AMD EPYC).", "a search for a step's saddles with the learned potential PET-MAD, 2 runs (163 to 173 atoms): 6,701 to 9,722 s each on 16 vCPUs (AMD EPYC, Intel Xeon).", "a search for a fragment's poses among spectators with the learned potential PET-MAD (173 atoms): 1,231 s on 16 vCPUs (AMD EPYC).", "rev-vdW-DF2 search for a saddle and its ends in our DFT code, with the learned potential PET-MAD choosing the steps (173 atoms): 11,522 s on 16 vCPUs (Intel Xeon).", "r²SCAN+rVV10 single point on a slab in our DFT code, with a search for lower electronic states, 2 runs (130 to 173 atoms): 459 to 1,322 s each on 16 vCPUs (Intel Xeon).", "optB88-vdW single point on a slab in our DFT code, with a search for lower electronic states, 2 runs (130 to 173 atoms): 178 to 194 s each on 16 vCPUs (AMD EPYC, Intel Xeon).", "RPBE single point on a slab in our DFT code, with a search for lower electronic states, 2 runs (130 to 173 atoms): 77 to 113 s each on 16 vCPUs (AMD EPYC).", "rev-vdW-DF2 force constants of an adsorbate by finite differences in our DFT code, 8 runs (173 atoms): 2,085 to 7,438 s each on 16 vCPUs (AMD EPYC, Intel Xeon)."]}